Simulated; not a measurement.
{"formula": "RuIr2Zn", "space_group": "P4/mmm", "property": "Mössbauer parameters", "of": {"nucleus": "99Ru"}, "method": {"name": "r²SCAN", "program": "dft", "known_error": "In our tests its isomer shifts missed 11 measured ones by 0.06 mm/s on average, of a range of 1.9."}, "notes": ["The parameters are for atoms at rest. Velocities are for the γ ray of 89.4 keV. The coupling is eQVzz, for the excited level's tabulated quadrupole moment Q of +231 mb (Stone, IAEA, INDC(NDS)-0833, 2021).", "The isomer shift is against Ru metal, from the density at the nucleus by a straight line that is fitted to the measured shifts of 11 sites. Four of those are complex ions, which we calculated in salts of our own choice. We haven't compared this nucleus's calculated couplings with measured ones.", "Spin–orbit coupling is left out, which can move the gradients at and beside Ir. In our tests it moved some heavy elements' by next to nothing, and Bi's in Bi₂Se₃ by over half."], "values": {"sites": {"Ru": {"isomer_shift_mm_per_s": -0.1, "quadrupole_coupling_mm_per_s": -0.31, "Vzz_1e21_V_per_m2": -4.04, "asymmetry": 0, "Vzz_axis": "along c"}}}, "structure": {"cell": {"a": 2.732, "c": 7.405}, "sites": [["Ru", "1a", 0, 0, 0], ["Ir", "2h", 0.5, 0.5, 0.2467], ["Zn", "1b", 0, 0, 0.5]], "relaxed_in": "r²SCAN", "starting_structure": "a calculated one from the Alexandria database"}, "ground_state": {"method": "r²SCAN", "program": "dft", "energy_above_hull_meV_per_atom": 27, "magnetic_order": "none"}, "notes_on_the_results": {"notes": ["By Löwdin's projections, Ru's d orbitals hold 7.18 electrons, and dxy + dx²−y² − (dxz + dyz)/2 − dz² is −0.02, with z along the axis of Vzz. These counts move charge from anions to cations, so they compare only between sites with like neighbours, and to about 0.03 electron. A positive imbalance makes Vzz more positive, but uneven p orbitals, which aren't counted, often outweigh it."]}, "run_times": {"this_property": ["r²SCAN single point with electric field gradients (4 atoms, 18,000 k-points): 18 s on 16 vCPUs (AMD EPYC).", "r²SCAN single point with electric field gradients (4 atoms, 7,056 k-points): 27 s on 4 vCPUs (AMD EPYC).", "r²SCAN single point (4 atoms, 3,888 k-points): 25 s on 4 vCPUs (AMD EPYC).", "Together these used 8.3 vCPU-minutes."]}}